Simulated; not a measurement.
{"formula": "RuRh4Ga5", "space_group": "P4/mmm", "property": "orbital make-up of the electronic states", "method": {"name": "r²SCAN, with Löwdin's projections of the states", "program": "our DFT code", "known_error": "In our tests on 61 crystals, our DFT code and VASP agreed within 0.05 eV on a centre and 1 point on a share nine times in ten, but another choice of orbitals often changes a share by 10 to 60% of itself, and typically moves a centre by 0.1 eV, or by 0.3 for an early metal's d and 0.7 for a metal's p."}, "notes": ["Our DFT code projects the states on free atoms' orbitals, made orthogonal by Löwdin's method, and our own script averages over energy, so counts and shares are approximate.", "A shell's centre is the mean energy of the middle 80% of its filled states, over all its element's atoms, and its marks are the means around their 10% and 90% points. Its count includes its share of the bonds, so a formally empty shell has one too.", "Energies are from the Fermi level, and states are counted down to −12 eV, or −17 for Ga 4s and Ga 4p. A shell may have gaps between its marks, so its centre is a mean and needn't be a level. Weight in a distant band can pull a mark far out, and the centre too.", "Densities of states are of both spins, and are converged to about 5%, except beside narrow peaks and in dips. Those at the Fermi level are averaged over about 0.1 eV, so beside a steep edge they take in its tail.", "The rest of the states lies in shells that aren't named, such as most elements' outer s, or in no orbital, as between the atoms. Most metals' empty p shells aren't projected on, so their neighbours' counts and shares take in part of that weight."], "structure": {"cell": {"a": 3.005, "c": 14.964}, "sites": [["Ru", "1a", 0, 0, 0], ["Rh", "2g", 0, 0, 0.2013], ["Rh", "2g", 0, 0, 0.4003], ["Ga", "1d", 0.5, 0.5, 0.5], ["Ga", "2h", 0.5, 0.5, 0.0962], ["Ga", "2h", 0.5, 0.5, 0.2981]], "relaxed_in": "r²SCAN", "starting_structure": "a calculated one from the Open Quantum Materials Database"}, "values": {"filled_shells": {"Ru 4d": {"electrons_per_atom": 7.5, "centre_eV": -2.24, "lower_mark_eV": -5.3, "upper_mark_eV": -0.6}, "Rh 4d": {"electrons_per_atom": 8.4, "centre_eV": -3.08, "lower_mark_eV": -5.6, "upper_mark_eV": -1.4}, "Ga 4s": {"electrons_per_atom": 1.0, "centre_eV": -8.05, "lower_mark_eV": -10.2, "upper_mark_eV": -4.9}, "Ga 4p": {"electrons_per_atom": 2.0, "centre_eV": -4.67, "lower_mark_eV": -8.7, "upper_mark_eV": -1.6}}, "states_at_the_fermi_level_per_eV_per_atom": 0.23, "mean_states_per_eV_per_atom_in_ranges_from_the_fermi_level": {"−1.5 to 0 eV": 0.49, "−0.3 to 0 eV": 0.27, "0 to 0.3 eV": 0.24, "0 to 1.5 eV": 0.39}, "shares_at_the_fermi_level_percent": {"Rh 4d": 47, "Ru 4d": 22, "Ga 4p": 17, "Ga 4s": 9, "the rest": 5}, "states_at_the_fermi_level_per_eV_per_atom_of_its_element": {"Ru 4d": 0.51, "Rh 4d": 0.27, "Ga 4s": 0.042, "Ga 4p": 0.081}}, "ground_state": {"method": "r²SCAN", "program": "our DFT code", "energy_above_hull_meV_per_atom": 14, "magnetic_order": "none"}, "notes_on_the_results": {"notes": ["Within 1.5 eV of the Fermi level the density of states, per eV and atom and averaged over about 0.1 eV, is highest (0.97) at the lower end of that range. Within 1.5 eV of the Fermi level it is lowest (0.22) at +0.10 eV."]}, "run_times": {"this_property": ["Our DFT code, r²SCAN single point with density of states (10 atoms, 432 k-points, 2,420-point k-mesh for the density of states): 15 s on 16 vCPUs (AMD EPYC)."]}}